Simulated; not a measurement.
{"formula": "CsSc2Br6", "space_group": "C2/m", "property": "Bader charges", "method": {"name": "r²SCAN+rVV10, with Bader's analysis of the density", "program": "our DFT code", "known_error": "In our tests on over 100 crystals, our DFT code's and VASP's mean charges of an element differed by 0.01 e in the median, and by about 0.3 e at most, in perchlorates, where our DFT code's match a calculation with all the electrons."}, "notes": ["A Bader charge is not an oxidation state: in a salt it's usually smaller, and in an alloy it also counts how the atoms share the space.", "Our own script averages the atoms' charges, and gives any maximum of the density on a bond between two like atoms of a non-metal or metalloid to those atoms.", "The remaining notes are on the crystal's structure and ground state.", "Without a U, the gap in r²SCAN+rVV10 of a compound with moments on an open d shell can be several times too narrow.", "r²SCAN+rVV10 can choose the wrong magnetic order, or give one to a crystal that really has none."], "structure": {"cell": {"a": 6.8, "b": 11.551, "c": 8.437, "beta": 93.12}, "sites": [["Cs", "2a", 0, 0, 0], ["Sc", "4h", 0, 0.3486, 0.5], ["Br", "4i", 0.3724, 0, 0.7086], ["Br", "8j", 0.164, 0.1761, 0.3235]], "relaxed_in": "r²SCAN+rVV10", "starting_structure": "a calculated one from the Alexandria database"}, "values": {"mean_charges_e": {"Cs": 0.88, "Sc": 1.76, "Br": -0.73}, "mean_basin_volumes_Å3": {"Cs": 39.2, "Sc": 11.3, "Br": 38.5}}, "ground_state": {"method": "r²SCAN+rVV10", "program": "our DFT code", "energy_above_hull_meV_per_atom": 41, "magnetic_order": "antiferromagnetic"}, "notes_on_the_results": {"notes": ["The basins leave out 11% of the cell, where the density is under 0.001 electrons per bohr³.", "The remaining notes are on the crystal's structure and ground state.", "The crystal's relaxation began in space group P-31m with 9 atoms in the primitive cell, and didn't keep that symmetry."]}, "run_times": {"this_property": ["Our DFT code, r²SCAN+rVV10 single point with Bader charges (18 atoms, 60 k-points, spin-polarised): 38 s on 16 vCPUs (Intel Xeon)."]}}